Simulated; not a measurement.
{"formula": "YSc4O", "space_group": "Cmcm", "property": "relaxed structure and formation energy", "method": {"name": "r²SCAN", "program": "dft", "known_error": "On alloys and other crystals with few anions or none in our tests, it missed measured formation enthalpies by 0.05 eV per atom and volumes by 1.5% on average. Its competing phases and elements may have used one too. Put on one zero, their energies agreed within 0.13 meV per atom in nine of ten, but about one magnetic run in fifty ended in another state."}, "notes": ["A learned potential took the relaxation's first steps, and DFT finished it. No distortion of lower symmetry was looked for, except any that an order of spins or orbitals brings, so the crystal may be unstable against one.", "The hull is built from a list of measured and predicted phases of these elements, in the same method. Most of those were relaxed by a learned potential and then loosely by DFT, which in a few left the potential's cell as it was.", "In our tests the cohesive energies of 22 transition metals missed by 0.4 eV per atom on average, and a compound carries its elements' errors in proportion.", "The states at the Fermi level are averaged over about 0.1 eV.", "A label such as Sc1 counts that element's sites, in the structure's order.", "The formation energy is relative to hcp Y (ferromagnetic in r²SCAN, unlike the real metal; the moments lower it by about 40 meV per atom), hcp Sc (ferromagnetic in r²SCAN, unlike the real metal; the moments lower it by about 40 meV per atom) and O₂ molecules.", "Our list of phases has no other structure of this formula, so none was compared."], "structure": {"cell": {"a": 5.043, "b": 15.611, "c": 6.402}, "sites": [["Y", "4c", 0, 0.2071, 0.25], ["Sc", "4c", 0, 0.803, 0.25], ["Sc", "4c", 0, 0.9956, 0.25], ["Sc", "8f", 0, 0.4032, 0.003], ["O", "4c", 0, 0.5017, 0.25]], "relaxed_in": "r²SCAN", "before_relaxation": {"source": "a calculated one from the Alexandria database", "space_group": "Cmcm", "cell": {"a": 5.024, "b": 15.608, "c": 6.438}, "sites": [["Y", "4c", 0, 0.2052, 0.25], ["Sc", "4c", 0, 0.8028, 0.25], ["Sc", "4c", 0, 0.9973, 0.25], ["Sc", "8f", 0, 0.4022, 0.002], ["O", "4c", 0, 0.5011, 0.25]]}}, "values": {"formation_energy_eV_per_atom": -0.942, "energy_above_hull_meV_per_atom": 134, "cohesive_energy_eV_per_atom": 4.79, "band_gap_eV": 0.0, "states_at_fermi_level_per_eV_per_atom": 0.89, "unenhanced_sommerfeld_coefficient_mJ_per_K2_per_mol_of_atoms": 2.1, "density_g_per_cm3": 3.75, "volume_Å3_per_atom": 21.0, "magnetic_order": "none", "dimensions_of_bonding": 3, "is_polar": false, "nearest_neighbours_Å": {"Sc–O": 2.2, "Y–Sc": 2.93}, "neighbours": {"Y": "11 Sc at 2.93 to 3.46 Å", "Sc1": "4 Y (2 at 2.93 and 2 at 3.21 Å) and 7 Sc (1 at 3.01, 4 at 3.36 and 2 at 3.60 Å)", "Sc2": "2 O at 2.52 Å (176° apart), 11 Sc at 3.01 to 3.39 Å and 1 Y at 3.30 Å", "Sc3": "2 O at 2.20 and 2.21 Å (93° apart), 10 Sc at 3.02 to 3.60 Å and 3 Y (1 at 3.45 and 2 at 3.46 Å)", "O": "6 Sc (2 at 2.20, 2 at 2.21 and 2 at 2.52 Å) [OSc₆ octahedron, uneven bonds, angles 87 to 95°]"}, "lowest_mixture_of_other_formulas": [{"formula": "Sc", "share_of_atoms": 0.639}, {"formula": "Y3ScO6", "space_group": "R-3", "share_of_atoms": 0.278, "formation_energy_eV_per_atom": -3.873, "structure_is_by_analogy": true}, {"formula": "Y", "share_of_atoms": 0.083}], "energy_above_that_mixture_meV_per_atom": 134}, "notes_on_the_results": {"notes": ["No lower state came from starting with parallel or opposed spins. The first, coarse run had moments, which died in the relaxation."]}, "run_times": {"relaxation_and_ground_state": ["The learned potential PET-MAD, first guess at the structure, which DFT may not use (12 atoms): 13 s on 4 vCPUs (AMD EPYC).", "r²SCAN single point (12 atoms, 48 k-points, spin-polarised): 3 s on one H100 GPU.", "r²SCAN single point, 17 runs (light settings): from 13 s (12 atoms, 144 k-points) to 2.0 min (12 atoms, 144 k-points, spin-polarised) on 4 vCPUs, summing to 14 min.", "r²SCAN single point, 4 runs: from 8 s (12 atoms, 420 k-points) to 52 s (24 atoms, 96 k-points, spin-polarised, light settings) on 16 vCPUs, summing to 1.7 min.", "r²SCAN relaxation, 2 runs (12 atoms, 162 k-points, spin-polarised): 36 s (8 steps) and 87 s (7 steps) on 16 vCPUs (AMD EPYC).", "r²SCAN single point with band energies (12 atoms, 200 k-points, bands at 168 k-points): 38 s on 4 vCPUs (Intel Xeon 6975P-C).", "Together these used 2.0 vCPU-hours and 3 s of an H100."]}}